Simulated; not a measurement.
{"formula": "TlPdPaS3", "space_group": "Cmcm", "property": "relaxed structure and formation energy", "method": {"name": "r²SCAN+rVV10", "program": "dft", "known_error": "On compounds of Pa to Cm in our tests, with or without rVV10, it missed over 50 measured formation enthalpies by 0.07 to 0.08 eV per atom and 147 volumes by 2.2% on average. Its competing phases and elements may have used any of our builds. Put on one zero, their energies agreed within 0.13 meV per atom in nine of ten, but about one magnetic run in fifty ended in another state."}, "notes": ["A learned potential took the relaxation's first steps, and DFT finished it. No distortion of lower symmetry was looked for, except any that an order of spins or orbitals brings, so the crystal may be unstable against one.", "The values with spin–orbit coupling rest on a further run, with no atom moved. All the others leave it out. With Pa to Cm we haven't tested the coupling's effect on the formation energy against measurement, and it can differ much between functionals and between programs.", "The hull is built from a list of measured and predicted phases of these elements, in the same method. Most of those were relaxed by a learned potential and then loosely by DFT, which in a few left the potential's cell as it was.", "In our tests the cohesive energies of 22 transition metals missed by 0.4 eV per atom on average, and a compound carries its elements' errors in proportion.", "In our tests the cohesive energies of Th to Cm missed by up to 1 eV per atom.", "Without spin–orbit coupling, which lowers free atoms of Tl, Pb, Bi and Po, the cohesive energy is too high.", "A label such as S1 counts that element's sites, in the structure's order.", "Our list of phases has no other structure of this formula, so none was compared.", "Few compounds of Pa have been made, so a missing competing phase is likelier than usual.", "Protactinium has no stable isotope, so this crystal is radioactive.", "Without spin–orbit coupling, a narrow gap in r²SCAN+rVV10 of a compound of Sb, Te, Hg or Tl can be too wide as well as too narrow.", "With spin–orbit coupling a gap in r²SCAN+rVV10 is usually too narrow, so it needn't be nearer the real one than the gap without."], "caution": "Some of these results are doubtful; see the notes after them.", "values": {"formation_energy_eV_per_atom": -1.27, "energy_above_hull_meV_per_atom": 0, "cohesive_energy_eV_per_atom": 5.08, "band_gap_eV": 0.67, "gap_is_direct": false, "least_direct_gap_eV": 0.83, "density_g_per_cm3": 7.66, "volume_Å3_per_atom": 23.05, "magnetic_order": "none", "formation_energy_with_spin_orbit_eV_per_atom": -1.249, "band_gap_with_spin_orbit_eV": 0.48, "least_direct_gap_with_spin_orbit_eV": 0.65, "dimensions_of_bonding": 3, "is_polar": false, "nearest_neighbours_Å": {"Pd–S": 2.41, "Pa–S": 2.67, "Tl–S": 3.28}, "neighbours": {"Tl": "8 S (2 at 3.28, 2 at 3.34 and 4 at 3.39 Å) and 2 Pd at 3.32 Å", "Pd": "4 S (2 at 2.41 and 2 at 2.50 Å), 2 Tl at 3.32 Å and 4 Pa at 3.33 Å [PdS₄ tetrahedron, angles 105 to 131°]", "Pa": "6 S (2 at 2.67 and 4 at 2.68 Å) and 4 Pd at 3.33 Å [PaS₆ octahedron, angles 84 to 96°]", "S1": "2 Pd at 2.50 Å, 2 Pa at 2.67 Å and 2 Tl at 3.28 Å", "S2": "1 Pd at 2.41 Å, 2 Pa at 2.68 Å and 3 Tl (1 at 3.34 and 2 at 3.39 Å)"}, "shortest_distances_of_other_pairs_Å": {"Tl–Tl": 3.99, "Pd–Pd": 3.99, "Pa–Pa": 3.99}, "lowest_mixture_of_other_formulas": [{"formula": "TlPa2S5", "space_group": "I4/mcm", "share_of_atoms": 0.667, "formation_energy_eV_per_atom": -1.616, "structure_is_by_analogy": true}, {"formula": "Pd3Tl2S2", "space_group": "R-3m", "share_of_atoms": 0.233, "formation_energy_eV_per_atom": -0.424, "structure_is_from": "the Materials Project"}, {"formula": "Pd3Tl", "space_group": "I4/mmm", "share_of_atoms": 0.067, "formation_energy_eV_per_atom": -0.26, "structure_is_from": "the Materials Project"}, {"formula": "PdS", "space_group": "P4_2/m", "share_of_atoms": 0.033, "formation_energy_eV_per_atom": -0.469, "structure_is_from": "the Materials Project"}], "energy_above_that_mixture_meV_per_atom": -60}, "structure": {"cell": {"a": 3.99, "b": 13.522, "c": 10.253}, "sites": [["Tl", "4c", 0, 0.2521, 0.25], ["Pd", "4c", 0, 0.5555, 0.25], ["Pa", "4a", 0, 0, 0], ["S", "4c", 0, 0.9444, 0.25], ["S", "8f", 0, 0.37, 0.536]], "relaxed_in": "r²SCAN+rVV10", "before_relaxation": {"source": "a calculated one from the Alexandria database", "space_group": "Cmcm", "cell": {"a": 4.025, "b": 13.95, "c": 10.302}, "sites": [["Tl", "4c", 0, 0.2487, 0.25], ["Pd", "4c", 0, 0.5542, 0.25], ["Pa", "4a", 0, 0, 0], ["S", "4c", 0, 0.9465, 0.25], ["S", "8f", 0, 0.3742, 0.5356]]}}, "notes_on_the_results": {"notes": ["With a gap as narrow as this crystal's, r²SCAN+rVV10 can put the wrong valley lowest, as it does in Ge.", "Through its 8 S, Tl shares faces with 2 Tl, edges with 4 Tl, 3 Pd and 6 Pa, and corners with 4 Pd and 4 Pa. Through its 4 S, Pd shares edges with 3 Tl and 4 Pa, and corners with 4 Tl and 2 Pd (Pd–S–Pd 106°). Through its 6 S, Pa shares edges with 6 Tl, 4 Pd and 2 Pa, and corners with 4 Tl and 2 Pa (Pa–S–Pa 147°).", "The formation energy is relative to hcp Tl, fcc Pd (ferromagnetic in r²SCAN+rVV10, unlike the real metal; the moments lower that metal by about 10 meV per Pd atom), tetragonal Pa and orthorhombic S₈.", "No moments survive from a start with parallel spins.", "The band gap is indirect, from Γ to the zone-boundary point k = (0.5, 0.5, 0). The least direct gap lies at Γ. Here k is in the reciprocal axes of the conventional cell.", "Spin–orbit coupling changes the gap by at most a third, and on average narrows the direct gaps by under a third of the least one, so the bands are taken not to be inverted by it."]}, "run_times": {"relaxation_and_ground_state": ["The learned potential PET-MAD, first guess at the structure, which DFT may not use (12 atoms): 9 s on 4 vCPUs (AMD EPYC).", "r²SCAN+rVV10 single point, 3 runs (12 atoms): from 17 s (40 k-points) to 49 s (192 k-points) on 4 vCPUs (Intel Xeon), summing to 92 s.", "r²SCAN+rVV10 relaxation, 2 runs (12 atoms): 8 s (144 k-points, 2 steps) and 13 s (80 k-points, 7 steps) on 16 vCPUs (Intel Xeon).", "r²SCAN+rVV10 single point with band energies (12 atoms, 96 k-points, bands at 99 k-points): 13 s on 16 vCPUs (Intel Xeon).", "r²SCAN+rVV10 single point with band energies (12 atoms, 96 k-points, bands at 18 k-points): 29 s on 4 vCPUs (Intel Xeon).", "r²SCAN+rVV10+SOC single point with band energies, 2 runs (12 atoms, 40 k-points): 14 s (bands at 12 k-points) and 31 s (with a search for the band edges over many further k-points) on 16 vCPUs (Intel Xeon).", "Together these used 30 vCPU-minutes."]}}